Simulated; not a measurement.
{"formula": "Gd3OsO7", "space_group": "Amm2", "property": "band gap and magnetic moments under pressure", "method": {"name": "r²SCAN, from cells of slightly less and more volume with the shape and atoms relaxed, at 0 K", "program": "dft", "known_error": "In our tests of r²SCAN on nine mostly stiff crystals without moments, the gap's dE/d ln V was on average 1.0 eV from the measured one and its dE/dP 7 meV per GPa, though a soft crystal's error per GPa can be many times that, and those tests say nothing of a magnet's slopes."}, "notes": ["The slopes leave out spin–orbit coupling, which can change them.", "The remaining notes are on the crystal's structure and ground state.", "With spin–orbit coupling a gap in r²SCAN is usually too narrow, so it needn't be nearer the real one than the gap without.", "The magnetic orders were compared without spin–orbit coupling, which is strong on Os, and can change which is lowest.", "r²SCAN can choose the wrong magnetic order, or give one to a crystal that really has none."], "caution": "Some of these results are doubtful; see the notes after them.", "structure": {"cell": {"a": 7.419, "b": 10.627, "c": 7.418}, "sites": [["Gd", "4c", 0.2484, 0, 0], ["Gd", "4d", 0, 0.2243, 0.3165], ["Gd", "4e", 0.5, 0.2307, 0.7282], ["Os", "4c", 0.251, 0, 0.525], ["O", "2a", 0, 0, 0.4508], ["O", "2b", 0.5, 0, 0.6043], ["O", "4d", 0, 0.1337, 0.0443], ["O", "4e", 0.5, 0.132, 0.9978], ["O", "8f", 0.2148, 0.126, 0.718], ["O", "8f", 0.2869, 0.1283, 0.3416]], "relaxed_in": "r²SCAN", "starting_structure": "a calculated one from the Materials Project"}, "values": {"gap_slope_with_pressure_meV_per_GPa": null, "gap_slope_with_log_volume_eV": null, "least_direct_gap_slope_with_log_volume_eV": null, "log_moment_slope_with_log_volume": null, "hydrostatic_bulk_modulus_GPa": null}, "ground_state": {"method": "r²SCAN", "program": "dft", "energy_above_hull_meV_per_atom": 0, "band_gap_eV": 1.1, "band_gap_with_spin_orbit_eV": 0.88, "magnetic_order": "ferrimagnetic", "kind_of_order_is_decided_in_this_method": false}, "notes_on_the_results": {"notes": ["Under pressure the structure rearranges, with atoms moving by up to 0.24 Å, so the numbers that follow may be far off, and don't count as results. With 2% less and more volume (steps of 0.02 in ln V), and the shape and atoms relaxed, in the same magnetic order, the pressure changes by +2.43 and −2.11 GPa, which is a bulk modulus of 114 GPa. Each 1% of volume changes a by 0.16%, b by 0.09% and c by 0.74%. The r²SCAN gap changes by −35 meV when squeezed and by +22 meV when stretched. Those make no single slope. The squeezed side alone gives a dE/d ln V of 1.75 eV and the stretched side 1.11, and neither counts as a result. The least direct gap changes by −18 meV when squeezed and by +8 meV when stretched. Those make no single slope. The squeezed side alone gives a dE/d ln V of 0.92 eV and the stretched side 0.38, and neither counts as a result. The integral of the spin density's size, which is 2.16 μB per atom, changes by −0.03% when squeezed and by +0.03% when stretched, so d ln m/d ln V is 0.01. The net moment doesn't change.", "Its elastic constants didn't settle whether the structure is mechanically stable, and these results are for it with its symmetry kept.", "The remaining notes are on the crystal's structure and ground state.", "The crystal's relaxation began in space group Cmcm with 22 atoms in the primitive cell, and didn't keep that symmetry.", "The magnetic order is undecided, since the lowest states are too close to rank with confidence.", "Without a U, the gap in r²SCAN of a compound with moments on an open d shell can be several times too narrow."]}, "run_times": {"this_property": ["r²SCAN relaxation in a fixed cell, 11 runs (22 atoms, 144 k-points, spin-polarised): from 2.1 min (3 steps) to 5.7 min (7 steps) on 16 vCPUs (AMD EPYC), summing to 41 min.", "r²SCAN single point with band energies, 3 runs (22 atoms, 144 k-points, bands at 38 k-points, spin-polarised): 70 to 85 s each on 16 vCPUs (AMD EPYC), summing to 3.9 min.", "Together these used 12 vCPU-hours."]}}